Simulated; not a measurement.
{"formula": "Pt2InSb", "space_group": "P-6m2", "property": "optical response and colour of a metal", "method": {"name": "r²SCAN", "program": "dft", "known_error": "In our tests on 21 metals, its reflectance near 633 nm missed the measured one by 4 percentage points in the median, but by 19 to 28 in copper, TiN and AuAl₂, and in an earlier test by 38 in VN."}, "notes": ["The spectrum is that of independent particles, without local fields or spin–orbit coupling. The free electrons' damping isn't calculated, but taken as 0.1 eV. The transitions between bands are smeared by 0.1 eV, and their lifetimes, which would smooth peaks and dips, are left out.", "The lowest plasmon is taken as the first energy at which ε₁ rises through zero with an ε₂ under 2, or under 5 if that zero is sharp. The strongest peak of energy loss can lie far higher. Over 8 eV ε₁ often grazes zero, so the plasmon can be many eV wide, and another zero could have counted. Its energy hasn't been tested against measurement."], "values": {"unscreened_plasma_energy_of_free_electrons_eV": 6.61, "least_unscreened_plasma_energy_over_polarisations_eV": 4.58, "polarisation_of_plasmon_and_onset": "across c", "lowest_plasmon_eV": 14.61, "interband_onset_eV": null, "reflectance_percent": {"450 nm": 54, "550 nm": 54, "633 nm": 57, "650 nm": 57}, "permittivity_at_633_nm": {"ε1": -6.4, "ε2": 14}, "interband_ε2": {"0.5 eV": 2.9, "0.75 eV": 11, "1 eV": 20, "1.25 eV": 25, "1.5 eV": 22, "2 eV": 13, "3 eV": 11, "5 eV": 8.5}, "plasmonic_quality_−ε1/ε2_at_633_nm": 0.47, "colour_CIELAB": {"L*": 79, "a*": 2, "b*": 1, "C*": 2}, "sunlight_absorbed_by_an_opaque_piece_percent": 38, "daylight_through_a_10_nm_film_percent": 28, "width_of_hyperbolic_range_eV": 0.0, "absorption_of_a_small_sphere_in_water_um2_per_um3": {"400 to 700 nm": 17, "700 to 1350 nm": 6.6}, "mean_interband_ε2_from_800_to_2500_nm": 17}, "structure": {"cell": {"a": 4.145, "c": 5.481}, "sites": [["Pt", "2g", 0, 0, 0.2514], ["In", "1c", "1/3", "2/3", 0], ["Sb", "1f", "2/3", "1/3", 0.5]], "relaxed_in": "r²SCAN", "starting_structure": "a calculated one, made by putting other elements into a structure from the Materials Project or the Crystallography Open Database and relaxing it with the learned potential PET-OMat"}, "ground_state": {"method": "r²SCAN", "program": "dft", "energy_above_hull_meV_per_atom": 0, "magnetic_order": "none"}, "notes_on_the_results": {"notes": ["A reflectance is a flat surface's at normal incidence, and the colour is that of its mirror reflection in daylight. They and ε are means over polarisations. The film is free-standing, and the sunlight is AM1.5G. The sphere is far smaller than the wavelength, and a value for a range is a mean over photon energy.", "The crystal is so anisotropic that the film is calculated from the whole tensor of ε, and not from its mean. The film's value is the daylight that passes through flat grains which are much wider than the wavelength, averaged over all their orientations, for unpolarised light that falls face on. A single crystal 10 nm thick would pass 25 to 33%, depending on its orientation. A film whose grains are far smaller than its thickness would pass 29%, by Bruggeman's effective medium. We haven't tested either model of the grains against a measured film, and grains of a size between them can give a value outside both.", "The free electrons' plasma energy is 6.61 eV (7.4 across c and 4.6 along c). The plasmon is given for light polarised across c, where the crystal conducts best. That polarisation's ε₁ first rises through zero at 5.21 eV, but with an ε₂ of 6.3 that is too damped to count as a plasmon. The lowest zero that is sharp, or has little loss, is the plasmon at 14.61 eV.", "Up to 8 eV, the mean ε₂ of the transitions between bands has a local peak of 25 at 1.3 eV. For light polarised across c, the ε₂ of the transitions between bands is already over 1 at 0.3 eV, the lowest energy that is looked at, so no onset is given. A clear window, in which it stays under 1 just above the plasmon, is looked for only where the plasmon lies under 5 eV.", "At 633 nm, by axis, ε is −14 + 17i across c and 8.2 + 7.0i along c. Depending on the polarisation, it reflects 70% across c and 31% along c, a contrast of 39 points.", "Between 0.5 and 5 eV, a small sphere of it in water absorbs with its most prominent peak at 1.55 eV, where its cross-section for each volume is 11 μm² per μm³ and ε is −1.7 + 7.0i for the polarisation that absorbs most. By 5 eV that cross-section has risen further, to 62. The sphere's plasmon needs ε₁ near −3.5 and a small ε₂.", "From 1.61 eV to 4.76 eV, ε₁ is negative for one polarisation and positive for another, and that is the widest of several such stretches. But to count as hyperbolic it has to be larger in size than ε₂ in both, and no such range is 0.05 eV wide. Within that stretch it comes nearest at 1.92 eV, where ε is −15 + 18i across c and 7.6 + 6.6i along c."]}, "run_times": {"this_property": ["r²SCAN single point with independent-particle optics (4 atoms, 968 k-points, 35 empty bands): 10 min on 4 vCPUs (AMD EPYC)."]}}